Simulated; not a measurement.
{"formula": "YIrGa3", "space_group": "Pm-3m", "property": "optical response and colour of a metal", "method": {"name": "r²SCAN", "program": "dft", "known_error": "In our tests on 21 metals, its reflectance near 633 nm missed the measured one by 4 percentage points in the median, but by 19 to 28 in copper, TiN and AuAl₂, and in an earlier test by 38 in VN."}, "notes": ["The spectrum is that of independent particles, without local fields or spin–orbit coupling. The free electrons' damping isn't calculated, but taken as 0.1 eV. The transitions between bands are smeared by 0.1 eV, and their lifetimes, which would smooth peaks and dips, are left out.", "A reflectance is a flat surface's at normal incidence, and the colour is that of its mirror reflection in daylight. They and ε are means over polarisations. The film is free-standing and has that mean ε, and the sunlight is AM1.5G. The sphere is far smaller than the wavelength, and a value for a range is a mean over photon energy. The dip is the lowest clear local minimum from 390 to 750 nm, and its place is only rough.", "The lowest plasmon is taken as the first energy at which ε₁ rises through zero with an ε₂ under 2, or under 5 if that zero is sharp. The strongest peak of energy loss can lie far higher. Over 8 eV ε₁ often grazes zero, so the plasmon can be many eV wide, and another zero could have counted. Its energy hasn't been tested against measurement."], "values": {"unscreened_plasma_energy_of_free_electrons_eV": 2.99, "lowest_plasmon_eV": 15.38, "interband_onset_eV": null, "reflectance_percent": {"450 nm": 51, "550 nm": 48, "633 nm": 49, "650 nm": 49}, "permittivity_at_633_nm": {"ε1": 7.3, "ε2": 20}, "dip_in_reflectance": {"wavelength_nm": 400, "reflectance_percent": 46}, "interband_ε2": {"0.5 eV": 58, "0.75 eV": 37, "1 eV": 29, "1.25 eV": 23, "1.5 eV": 18, "2 eV": 19, "3 eV": 15, "5 eV": 11}, "colour_CIELAB": {"L*": 75, "a*": 0, "b*": -1, "C*": 1}, "sunlight_absorbed_by_an_opaque_piece_percent": 47, "daylight_through_a_10_nm_film_percent": 23, "absorption_of_a_small_sphere_in_water_um2_per_um3": {"400 to 700 nm": 12, "700 to 1350 nm": 5.9}, "mean_interband_ε2_from_800_to_2500_nm": 31}, "structure": {"cell": {"a": 6.387}, "sites": [["Y", "3c", 0, 0.5, 0.5], ["Ir", "3d", 0.5, 0, 0], ["Ga", "1b", 0.5, 0.5, 0.5], ["Ga", "8g", 0.2105, 0.2105, 0.2105]], "relaxed_in": "r²SCAN", "starting_structure": "a calculated one from the Alexandria database"}, "ground_state": {"method": "r²SCAN", "program": "dft", "energy_above_hull_meV_per_atom": 42, "magnetic_order": "none"}, "notes_on_the_results": {"notes": ["The mean ε₁ first rises through zero at 1.13 eV, but with an ε₂ of 26 that is too damped to count as a plasmon. The lowest zero that is sharp, or has little loss, is the plasmon at 15.38 eV.", "The mean ε₂ of the transitions between bands is already over 1 at 0.3 eV, the lowest energy that is looked at, so no onset is given. A clear window, in which it stays under 1 just above the plasmon, is looked for only where the plasmon lies under 5 eV.", "The absorption of a small sphere of it in water has no strong, clear peak between 0.5 and 5 eV, but rises to 47 μm² per μm³ by 5 eV. The sphere's plasmon needs ε₁ near −3.5 and a small ε₂."]}, "run_times": {"this_property": ["r²SCAN single point with independent-particle optics (15 atoms, 256 k-points, 208 bands, k·p interpolation between the k-points): 76 s on 4 vCPUs (AMD EPYC)."]}}